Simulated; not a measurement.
{"formula": "HfCo2Au", "space_group": "P4/mmm", "property": "orbital make-up of the electronic states", "method": {"name": "r²SCAN, with Löwdin's projections of the states", "program": "our DFT code", "known_error": "In our tests on 61 crystals, our DFT code and VASP agreed within 0.05 eV on a centre and 1 point on a share nine times in ten, but another choice of orbitals often changes a share by 10 to 60% of itself, and typically moves a centre by 0.1 eV, or by 0.3 for an early metal's d and 0.7 for a metal's p."}, "notes": ["Our DFT code projects the states on free atoms' orbitals, made orthogonal by Löwdin's method, and our own script averages over energy, so counts and shares are approximate.", "A shell's centre is the mean energy of the middle 80% of its filled states, over all its element's atoms, and its marks are the means around their 10% and 90% points. Its count includes its share of the bonds, so a formally empty shell has one too.", "Energies are from the Fermi level, and states are counted down to −12 eV, or −17 for Hf 5d. A shell may have gaps between its marks, so its centre is a mean and needn't be a level. Weight in a distant band can pull a mark far out, and the centre too.", "Densities of states are of both spins, and are converged to about 5%, except beside narrow peaks and in dips. Those at the Fermi level are averaged over about 0.1 eV, so beside a steep edge they take in its tail.", "The rest of the states lies in shells that aren't named, such as most elements' outer s, or in no orbital, as between the atoms. Most metals' empty p shells aren't projected on, so their neighbours' counts and shares take in part of that weight.", "These states are calculated without spin–orbit coupling, which would split Au 5d and Hf 5d.", "The remaining notes are on the crystal's structure and ground state.", "r²SCAN puts the magnetic metals Cr, Fe and Co too low in energy beside many of their compounds, so one that has been made can seem unstable, most of all where that element is among its competing phases.", "r²SCAN can give a metal moments that are too large, or that the real one lacks, and can choose the wrong order."], "structure": {"cell": {"a": 3.963, "c": 3.606}, "sites": [["Hf", "1a", 0, 0, 0], ["Co", "2e", 0, 0.5, 0.5], ["Au", "1c", 0.5, 0.5, 0]], "relaxed_in": "r²SCAN", "starting_structure": "a calculated one from the Alexandria database"}, "values": {"filled_shells": {"Hf 5d": {"electrons_per_atom": 3.2, "centre_eV": -3.32, "lower_mark_eV": -6.7, "upper_mark_eV": -1.3}, "Co 3d": {"electrons_per_atom": 7.9, "centre_eV": -1.89, "lower_mark_eV": -3.7, "upper_mark_eV": -0.9}, "Au 5d": {"electrons_per_atom": 9.5, "centre_eV": -6.07, "lower_mark_eV": -6.9, "upper_mark_eV": -3.8}}, "states_at_the_fermi_level_per_eV_per_atom": 0.28, "mean_states_per_eV_per_atom_in_ranges_from_the_fermi_level": {"−1.5 to 0 eV": 1.1, "−0.3 to 0 eV": 0.27, "0 to 0.3 eV": 0.41, "0 to 1.5 eV": 0.82}, "shares_at_the_fermi_level_percent": {"Co 3d": 77, "Hf 5d": 6, "Au 5d": 4, "the rest": 13}, "states_at_the_fermi_level_per_eV_per_atom_of_its_element": {"Hf 5d": 0.071, "Co 3d": 0.43, "Au 5d": 0.048}}, "ground_state": {"method": "r²SCAN", "program": "our DFT code", "energy_above_hull_meV_per_atom": 154, "magnetic_order": "ferromagnetic"}, "notes_on_the_results": {"notes": ["Within 1.5 eV of the Fermi level the density of states, per eV and atom and averaged over about 0.1 eV, is highest (2.20) at −1.20 eV. Within 1.5 eV of the Fermi level it is lowest (0.26) at −0.10 eV."]}, "run_times": {"this_property": ["Our DFT code, r²SCAN single point with density of states (4 atoms, 810 k-points, 5,202-point k-mesh for the density of states, spin-polarised): 57 s on 4 vCPUs (AMD EPYC)."]}}